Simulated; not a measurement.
{"formula": "Mg3Co2Al7", "space_group": "C2/c", "property": "electric field gradients and quadrupole couplings", "method": {"name": "r²SCAN", "program": "dft", "known_error": "In our tests on 74 crystals, 83 quadrupole couplings of various elements lay typically 10% from the measured ones, and within 25% four times in five, though small ones can be far off."}, "notes": ["The gradients are for atoms at rest. Vzz is the tensor's principal value of largest size. A coupling is the size of eQVzz/h, for the isotope's tabulated quadrupole moment Q (Stone, IAEA, INDC(NDS)-0833, 2021). A site's number counts its element's sites in the structure's order.", "The remaining notes are on the crystal's structure and ground state.", "r²SCAN puts the magnetic metals Cr, Fe and Co too low in energy beside many of their compounds, so one that has been made can seem unstable, most of all where that element is among its competing phases."], "caution": "Some of these results are doubtful; see the notes after them.", "values": {"sites": {"Mg1": {"Vzz_1e21_V_per_m2": -2.94, "asymmetry": 0.14, "isotope": "25Mg", "quadrupole_coupling_size_MHz": 14.2, "highest_NQR_line_MHz": 4.23}, "Mg2": {"Vzz_1e21_V_per_m2": -2.86, "asymmetry": 0.73, "isotope": "25Mg", "quadrupole_coupling_size_MHz": 13.8, "highest_NQR_line_MHz": 3.81}, "Co": {"Vzz_1e21_V_per_m2": 1.62, "asymmetry": 0.23, "isotope": "59Co", "quadrupole_coupling_size_MHz": 16.4, "highest_NQR_line_MHz": 3.5}, "Al1": {"Vzz_1e21_V_per_m2": -5.28, "asymmetry": 0.44, "Vzz_axis": "towards a neighbouring Co", "isotope": "27Al", "quadrupole_coupling_size_MHz": 18.7, "highest_NQR_line_MHz": 5.42}, "Al2": {"Vzz_1e21_V_per_m2": 2.54, "asymmetry": 0.47, "Vzz_axis": "at 88° to its shortest bond (to Co)", "isotope": "27Al", "quadrupole_coupling_size_MHz": 9.02, "highest_NQR_line_MHz": 2.6}, "Al3": {"Vzz_1e21_V_per_m2": 2.72, "asymmetry": 0.54, "Vzz_axis": "at 88° to its shortest bond (to Co)", "isotope": "27Al", "quadrupole_coupling_size_MHz": 9.64, "highest_NQR_line_MHz": 2.75}, "Al4": {"Vzz_1e21_V_per_m2": -2.62, "asymmetry": 0.26, "Vzz_axis": "towards a neighbouring Co", "isotope": "27Al", "quadrupole_coupling_size_MHz": 9.27, "highest_NQR_line_MHz": 2.75}}}, "structure": {"cell": {"a": 9.061, "b": 9.386, "c": 9.468, "beta": 94.38}, "sites": [["Mg", "4e", 0, 0.1579, 0.25], ["Mg", "8f", 0.2132, 0.4425, 0.3054], ["Co", "8f", 0.2432, 0.2762, 0.8523], ["Al", "4e", 0, 0.7477, 0.25], ["Al", "8f", 0.08, 0.3769, 0.0161], ["Al", "8f", 0.1173, 0.0821, 0.97], ["Al", "8f", 0.216, 0.3413, 0.5992]], "relaxed_in": "r²SCAN", "starting_structure": "a guess, made by putting other elements into another crystal's structure, and relaxing or resizing it with learned potentials"}, "ground_state": {"method": "r²SCAN", "program": "dft", "energy_above_hull_meV_per_atom": 66, "magnetic_order": "none"}, "notes_on_the_results": {"notes": ["By Löwdin's projections, Al1's p orbital along the axis of Vzz holds 0.94 electrons, and the two across it 0.71 each on average; Al3's p orbital along the axis of Vzz holds 0.70 electrons, and the two across it 0.91 each on average; Al4's p orbital along the axis of Vzz holds 0.97 electrons, and the two across it 0.82 each on average. These counts move charge from anions to cations, so they compare only between sites with like neighbours, and to about 0.03 electron. In our tests such counts followed large changes of a gradient, but not always those of about 10%.", "At Mg1, Mg2 and Co, a coarser mesh of k-points may change the gradient by up to a quarter, or by 0.04 × 10²¹ V/m² where it is small."]}, "run_times": {"this_property": ["r²SCAN single point with electric field gradients, 2 runs (24 atoms): 21 s (240 k-points) and 43 s (500 k-points) on 16 vCPUs.", "r²SCAN single point (24 atoms, 240 k-points): 34 s on 16 vCPUs (AMD EPYC).", "Together these used 26 vCPU-minutes."]}}